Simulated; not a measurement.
{"formula": "Ba2NiRuGa6", "space_group": "R-3m", "property": "Mössbauer parameters", "of": {"nucleus": "99Ru"}, "method": {"name": "r²SCAN", "program": "dft", "known_error": "In our tests its isomer shifts missed 11 measured ones by 0.06 mm/s on average, of a range of 1.9."}, "notes": ["The parameters are for atoms at rest. Velocities are for the γ ray of 89.4 keV. The coupling is eQVzz, for the excited level's tabulated quadrupole moment Q of +231 mb (Stone, IAEA, INDC(NDS)-0833, 2021).", "The isomer shift is against Ru metal, from the density at the nucleus by a straight line that is fitted to the measured shifts of 11 sites. Four of those are complex ions, which we calculated in salts of our own choice. We haven't compared this nucleus's calculated couplings with measured ones."], "values": {"sites": {"Ru": {"isomer_shift_mm_per_s": -0.36, "quadrupole_coupling_mm_per_s": -0.1, "Vzz_1e21_V_per_m2": -1.35, "asymmetry": 0, "Vzz_axis": "along c"}}}, "structure": {"cell": {"a": 6.606, "c": 17.031}, "sites": [["Ba", "6c", 0, 0, 0.2825], ["Ni", "3a", 0, 0, 0], ["Ru", "3b", 0, 0, 0.5], ["Ga", "18h", 0.1401, 0.8599, 0.1046]], "relaxed_in": "r²SCAN", "starting_structure": "a calculated one from the Alexandria database"}, "ground_state": {"method": "r²SCAN", "program": "dft", "energy_above_hull_meV_per_atom": 48, "magnetic_order": "none"}, "notes_on_the_results": {"notes": ["By Löwdin's projections, Ru's d orbitals hold 7.53 electrons, and dxy + dx²−y² − (dxz + dyz)/2 − dz² is −0.09, with z along the axis of Vzz. These counts move charge from anions to cations, so they compare only between sites with like neighbours, and to about 0.03 electron. A positive imbalance makes Vzz more positive, but uneven p orbitals, which aren't counted, often outweigh it."]}, "run_times": {"this_property": ["r²SCAN single point with electric field gradients, 2 runs (10 atoms): 12 s (1,024 k-points) and 19 s (2,000 k-points) on 16 vCPUs (AMD EPYC).", "r²SCAN single point (10 atoms, 432 k-points): 35 s on 4 vCPUs (AMD EPYC).", "Together these used 11 vCPU-minutes."]}}